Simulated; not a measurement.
{"formula": "VCl2", "space_group": "P-3m1", "property": "vacancy", "of": {"defect": "Cl vacancy", "charge": 0}, "method": {"name": "r²SCAN+U+rVV10 (U = 1 eV on V) supercell, relaxed in a fixed cell", "program": "dft", "known_error": ""}, "notes": ["It is in an antiferromagnetic supercell of 72 atoms that repeats every 11.6 Å.", "With a U, the energy of elemental Cl has a shift that is fitted to measured formation enthalpies.", "In the compound the chemical potential of Cl is at most its element's, and wherever it is lower, the vacancy costs less by as much.", "Only the neutral defect was calculated, though in a crystal with a gap a charged one may cost less.", "The remaining notes are on the crystal's structure and ground state.", "In our tests on five chlorides and bromides, the gap in r²SCAN with a U was up to 1.5 eV too narrow.", "r²SCAN+U+rVV10 can choose the wrong magnetic order, or give one to a crystal that really has none."], "caution": "The crystal's structure or ground state is in some doubt; see the notes after the results.", "structure": {"cell": {"a": 3.585, "c": 5.802}, "sites": [["V", "1a", 0, 0, 0], ["Cl", "2d", "1/3", "2/3", 0.2395]], "relaxed_in": "r²SCAN+U+rVV10 (U = 1 eV on V)", "starting_structure": "a calculated one from the Materials Project"}, "values": {"formation_energy_with_its_atom_put_in_its_element_eV": 4.51, "element_as": "Cl₂'s fitted energy", "change_of_net_moment_muB": 1.0}, "ground_state": {"method": "r²SCAN+U+rVV10", "program": "dft", "energy_above_hull_meV_per_atom": 0, "magnetic_order": "antiferromagnetic"}, "notes_on_the_results": {"notes": ["Relaxing moves the nearest atoms: 3 V by 0.06 Å inwards on average.", "The crystal's gap in r²SCAN+U+rVV10 is 3.24 eV, and the vacancy leaves 1.0 electrons in it, about 0.6 eV above the valence band, and 1.0 empty states in it, about 2.1 eV above the valence band, and 1.0 empty states in it, about 2.8 eV above the valence band.", "Taken as a simple anion's, the vacancy frees one electron. A U can hold it on single atoms, so relaxations were started with it on chosen atoms, and with none chosen. In the lowest, no single atom with a U takes up much of it. Every start ended in that state. Other placements may be lower.", "A learned potential (PET-OMat) gave DFT its first guess, and found no other low minimum by pushing the atoms around this vacancy.", "The remaining notes are on the crystal's structure and ground state.", "A non-collinear magnetic order, of which none was calculated, is likely to be lower.", "In its magnetic order, a distortion strains the crystal by up to 0.7% and shifts atoms by up to 0.03 Å, which is averaged out in the structure that is given."]}, "run_times": {"this_property": ["The learned potential PET-OMat, relaxations of a supercell with a vacancy (71 atoms, 1 defect position): 29 s on 16 vCPUs (Intel Xeon).", "r²SCAN+U+rVV10 relaxation in a fixed cell, 4 runs (6 k-points, spin-polarised, 4 steps): from 56 s (72 atoms) to 3.8 min (71 atoms) on 16 vCPUs, summing to 10 min.", "r²SCAN+U+rVV10 single point (12 atoms, 36 k-points, spin-polarised): 11 s on 4 vCPUs (Intel Xeon).", "r²SCAN+U+rVV10 single point, 2 runs (spin-polarised): 7 s (12 atoms, 72 k-points) and 94 s (71 atoms, 12 k-points) on 16 vCPUs (Intel Xeon).", "Together these used 3.4 vCPU-hours.", "Its runs, timed or not, include those on the perfect crystal, but not any shared ones behind its element's energy."]}}